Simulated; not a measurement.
{"formula": "AmV2(P2O7)2", "space_group": "P-1", "property": "relaxed structure and formation energy", "method": {"name": "r²SCAN+U (U = 1 eV on V)", "program": "dft", "known_error": "On oxides and halides with a U in our tests, it missed measured formation enthalpies by 0.03 eV per atom and volumes by 1% on average."}, "notes": ["DFT took every step of the relaxation. No distortion of lower symmetry was looked for, except any that an order of spins or orbitals brings, so the crystal may be unstable against one.", "The values with spin–orbit coupling rest on a further run, with no atom moved and the spins started along c. All the others leave it out. With Pa to Cm we haven't tested the coupling's effect on the formation energy against measurement, and it can differ much between functionals and between programs.", "The hull is built from a list of measured and predicted phases of these elements, in the same method. Most of those were relaxed by a learned potential and then loosely by DFT, which in a few left the potential's cell as it was.", "The energies of the metals with a U, and of O₂, F₂ and Cl₂, each have a shift that is fitted to measured formation enthalpies.", "The density takes Am's mass number as 243.", "A label such as V1 counts that element's sites, in the structure's order.", "Our list of phases has no other structure of this formula, so none was compared.", "Nearly all the compounds of Am from which the hull is built are copies of like elements' compounds, so a missing competing phase is likelier than usual.", "A partly filled 5f shell has several states in r²SCAN, and a calculation can end in one that is up to 0.1 eV per atom above the lowest, with another gap and another ranking of the magnetic orders. In our tests against measurement, r²SCAN bound trivalent americium too weakly, by about 0.8 eV for each Am atom, and tetravalent by 0.4. So it can make americium divalent where it really isn't.", "The moments on americium are the spins alone, without the orbital moment. In trivalent americium, the usual kind, the orbital moment cancels the spin, so americium may really have no moment.", "Americium has no stable isotope, so this crystal is radioactive.", "r²SCAN+U can choose the wrong magnetic order, or give one to a crystal that really has none."], "caution": "Some of these results are doubtful; see the notes after them.", "values": {"formation_energy_eV_per_atom": -2.653, "energy_above_hull_meV_per_atom": 20, "band_gap_eV": 0.0, "states_at_fermi_level_per_eV_per_atom": 0.29, "unenhanced_sommerfeld_coefficient_mJ_per_K2_per_mol_of_atoms": 0.68, "density_g_per_cm3": 4.47, "volume_Å3_per_atom": 12.26, "magnetic_order": "ferromagnetic", "kind_of_order_is_decided_in_this_method": false, "net_moment_μB_per_formula_unit": 11.0, "formation_energy_with_spin_orbit_eV_per_atom": -2.649, "band_gap_with_spin_orbit_eV": 0.0, "states_at_fermi_level_with_spin_orbit_per_eV_per_atom": 0.34, "dimensions_of_bonding": 3, "is_polar": false, "nearest_neighbours_Å": {"P–O": 1.5, "V–O": 1.95, "Am–O": 2.45}, "neighbours": {"Am": "8 O (6 at 2.45 to 2.65 and 2 at 3.08 Å) [2 more O at 3.44 Å]", "V1": "6 O (2 at 1.95, 2 at 1.97 and 2 at 2.12 Å) [VO₆ octahedron, angles 86 to 94°]", "V2": "6 O (4 at 2.01 and 2 at 2.14 Å) [VO₆ octahedron, angles 85 to 95°]", "P1 and P2": "4 O at 1.50 to 1.61 Å", "O1": "1 P at 1.51 Å, 1 V at 1.97 Å (P–O–V 161°) and 1 Am at 3.08 Å", "O2, O3 and O7": "1 P at 1.53 to 1.55 Å, 1 V at 2.01 to 2.14 Å (P–O–V 121 to 126°) and 1 Am at 2.45 to 2.65 Å", "O4": "2 P at 1.59 and 1.61 Å (135° apart)", "O5 and O6": "1 P at 1.50 Å and 1 V at 1.95 to 2.01 Å (P–O–V 131 to 142°)"}, "shortest_distances_of_other_pairs_Å": {"Am–P": 3.35, "Am–V": 3.64}, "lowest_mixture_of_other_formulas": [{"formula": "VPO4", "space_group": "Cmcm", "share_of_atoms": 0.457, "formation_energy_eV_per_atom": -2.574, "structure_is_from": "the Materials Project"}, {"formula": "AmPO4", "space_group": "P2_1/c", "share_of_atoms": 0.286, "formation_energy_eV_per_atom": -3.096, "structure_is_by_analogy": true}, {"formula": "VP3O9", "space_group": "Cc", "share_of_atoms": 0.248, "formation_energy_eV_per_atom": -2.471, "structure_is_from": "the Materials Project"}, {"formula": "P", "share_of_atoms": 0.009}], "energy_above_that_mixture_meV_per_atom": 20}, "structure": {"cell": {"a": 4.835, "b": 7.161, "c": 7.834, "alpha": 90.2, "beta": 87.78, "gamma": 71.82}, "sites": [["Am", "1a", 0, 0, 0], ["V", "1b", 0, 0, 0.5], ["V", "1e", 0.5, 0.5, 0], ["P", "2i", 0.041, 0.3763, 0.2415], ["P", "2i", 0.3816, 0.2277, 0.703], ["O", "2i", 0.0793, 0.1903, 0.3401], ["O", "2i", 0.0979, 0.6519, 0.9277], ["O", "2i", 0.1739, 0.1038, 0.7114], ["O", "2i", 0.1932, 0.448, 0.6575], ["O", "2i", 0.3184, 0.4254, 0.213], ["O", "2i", 0.3926, 0.8266, 0.4406], ["O", "2i", 0.505, 0.2295, 0.8812]], "relaxed_in": "r²SCAN+U (U = 1 eV on V)", "before_relaxation": {"source": "a guess, made by putting other elements into another crystal's structure, with its cell estimated from like compounds, by learned potentials and a fit to DFT's volumes", "space_group": "P-1", "cell": {"a": 4.852, "b": 7.126, "c": 7.996, "alpha": 89.39, "beta": 87.07, "gamma": 73.91}, "sites": [["Am", "1a", 0, 0, 0], ["V", "1b", 0, 0, 0.5], ["V", "1e", 0.5, 0.5, 0], ["P", "2i", 0.0137, 0.3881, 0.2508], ["P", "2i", 0.3851, 0.2184, 0.7107], ["O", "2i", 0.0699, 0.2154, 0.3652], ["O", "2i", 0.1408, 0.658, 0.9035], ["O", "2i", 0.1743, 0.092, 0.7161], ["O", "2i", 0.2129, 0.4345, 0.6572], ["O", "2i", 0.2793, 0.4488, 0.201], ["O", "2i", 0.3821, 0.8403, 0.4242], ["O", "2i", 0.4875, 0.2301, 0.8888]]}}, "notes_on_the_results": {"notes": ["The states at the Fermi level are averaged over about 0.1 eV. Its bands overlap so little that this average may be what gives it most of them, so they and the Sommerfeld coefficient are only rough.", "Through its 8 O, Am shares edges with 4 V and 2 P, and corners with 4 P. Through its 6 O, each V shares edges with 2 Am, and corners with 6 P. Through its 4 O, P1 shares an edge with 1 Am, and corners with 3 V and 1 P (P–O–P 135°). Through its 4 O, P2 shares corners with 2 Am, 3 V and 1 P (P–O–P 135°).", "The formation energy is relative to distorted double hcp Am (antiferromagnetic in r²SCAN, unlike the real metal), V's fitted energy, black P (measured enthalpies usually start from red P or else from white P, which lies higher) and O₂'s fitted energy.", "The magnetic order is undecided, since the lowest states are too close to rank with confidence.", "Occupations of the d shells' natural orbitals, out of 1 for each spin, with U = 1 eV on V: V1, majority 0.99 × 2, 0.24, 0.18, 0.16 and minority 0.20, 0.17, 0.09, 0.07, 0.06; V2, majority 0.99 × 2, 0.48, 0.21, 0.17 and minority 0.18, 0.15, 0.07, 0.05, 0.04.", "The electrons with a U may settle in several states, and this is the lowest that a search found in this cell.", "Any gap is under 0.05 eV, as the valence and conduction bands touch or nearly do. r²SCAN puts the filled 5f levels of americium too high and the empty ones too low, which can close a gap, and then makes its magnetic order unreliable.", "With spin–orbit coupling it has no gap, as the valence and conduction bands, of both spins together, touch. Without it there is none, as they touch.", "The crystal comes out as a metal with its U, which suits insulators: a U favours moments, and an order of charges or orbitals that would open a gap can be missed."]}, "run_times": {"relaxation_and_ground_state": ["r²SCAN+U single point, 31 runs (spin-polarised): from 26 s (21 atoms, 120 k-points, light settings) to 24 min (42 atoms, 210 k-points) on 16 vCPUs, summing to 1.9 h.", "r²SCAN+U single point, 2 runs (21 atoms, 24 k-points, spin-polarised, light settings): 72 to 83 s each on 4 vCPUs (Intel Xeon).", "r²SCAN+U search for the lowest filling of the orbitals, 2 runs (21 atoms, 12 k-points, spin-polarised, light settings): 59 s to 5.8 min each on 4 vCPUs (Intel Xeon).", "r²SCAN+U relaxation, 3 runs (spin-polarised): from 2.6 min (21 atoms, 160 k-points, 5 steps) to 26 min (42 atoms, 80 k-points, 17 steps) on 16 vCPUs, summing to 39 min.", "r²SCAN+U single point with band energies, 3 runs (21 atoms, 420 k-points, spin-polarised): from 2.5 min (bands at 67 k-points) to 8.1 min (bands at 489 k-points) on 16 vCPUs, summing to 16 min.", "r²SCAN+U single point with density of states (21 atoms, 72 k-points, 576-point k-mesh for the density of states, spin-polarised): 2.2 min on 16 vCPUs (Intel Xeon).", "r²SCAN+U+SOC single point with density of states (21 atoms, 72 k-points, 576-point k-mesh for the density of states): 6.0 min on 16 vCPUs (AMD EPYC).", "r²SCAN+U+SOC single point with band energies (21 atoms, 72 k-points, bands at 16 k-points): 6.9 min on 16 vCPUs (Intel Xeon).", "Together these used 50 vCPU-hours."]}}